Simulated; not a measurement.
{"formula": "Sc4TiPt5", "space_group": "P4/mmm", "property": "relaxed structure and formation energy", "method": {"name": "r²SCAN", "program": "our DFT code", "known_error": "On alloys and other crystals with few anions or none in our tests, it missed measured formation enthalpies by 0.05 eV per atom and volumes by 1.5% on average. Its competing phases and elements may have used any of our builds. Put on one zero, their energies agreed within 0.13 meV per atom in nine of ten, but about one magnetic run in fifty ended in another state."}, "notes": ["A learned potential took the relaxation's first steps, and DFT finished it. No distortion of lower symmetry was looked for, except any that an order of spins or orbitals brings, so the crystal may be unstable against one.", "The values with spin–orbit coupling rest on a further run, with no atom moved. All the others leave it out. In our tests on six compounds, our DFT code and VASP differed by 0.01 eV per atom on average in the coupling's effect on the formation energy.", "The hull is built from a list of measured and predicted phases of these elements, in the same method. Most of those were relaxed by a learned potential and then loosely by DFT, which in a few left the potential's cell as it was.", "In our tests the cohesive energies of 22 transition metals missed by 0.4 eV per atom on average, and a compound carries its elements' errors in proportion.", "The states at the Fermi level are averaged over about 0.1 eV.", "A label such as Sc1 counts that element's sites, in the structure's order.", "The formation energy is relative to hcp Sc (ferromagnetic in r²SCAN, unlike the real metal; the moments lower that metal by about 40 meV per Sc atom), ω-Ti (lower in r²SCAN than its usual form) and fcc Pt.", "Our list of phases has no other structure of this formula, so none was compared."], "structure": {"cell": {"a": 3.261, "c": 16.322}, "sites": [["Sc", "2g", 0, 0, 0.1956], ["Sc", "2g", 0, 0, 0.3983], ["Ti", "1a", 0, 0, 0], ["Pt", "1d", 0.5, 0.5, 0.5], ["Pt", "2h", 0.5, 0.5, 0.0889], ["Pt", "2h", 0.5, 0.5, 0.2958]], "relaxed_in": "r²SCAN", "before_relaxation": {"source": "a calculated one from the Alexandria database", "space_group": "P4/mmm", "cell": {"a": 3.225, "c": 16.891}, "sites": [["Sc", "2g", 0, 0, 0.196], ["Sc", "2g", 0, 0, 0.3985], ["Ti", "1a", 0, 0, 0], ["Pt", "1d", 0.5, 0.5, 0.5], ["Pt", "2h", 0.5, 0.5, 0.0899], ["Pt", "2h", 0.5, 0.5, 0.2982]]}}, "values": {"formation_energy_eV_per_atom": -1.205, "energy_above_hull_meV_per_atom": 58, "cohesive_energy_eV_per_atom": 6.12, "band_gap_eV": 0.0, "states_at_fermi_level_per_eV_per_atom": 0.75, "unenhanced_sommerfeld_coefficient_mJ_per_K2_per_mol_of_atoms": 1.78, "density_g_per_cm3": 11.51, "volume_Å3_per_atom": 17.36, "magnetic_order": "none", "formation_energy_with_spin_orbit_eV_per_atom": -1.185, "band_gap_with_spin_orbit_eV": 0.0, "states_at_fermi_level_with_spin_orbit_per_eV_per_atom": 0.73, "dimensions_of_bonding": 3, "is_polar": false, "nearest_neighbours_Å": {"Ti–Pt": 2.72, "Sc–Pt": 2.83}, "neighbours": {"Sc1": "8 Pt (4 at 2.83 and 4 at 2.89 Å), 1 Ti at 3.19 Å and 5 Sc (4 at 3.26 and 1 at 3.31 Å)", "Sc2": "8 Pt (4 at 2.84 and 4 at 2.85 Å) and 6 Sc (4 at 3.26, 1 at 3.31 and 1 at 3.32 Å)", "Ti": "8 Pt at 2.72 Å, 2 Sc at 3.19 Å and 4 Ti at 3.26 Å", "Pt1": "8 Sc at 2.84 Å and 6 Pt (4 at 3.26 and 2 at 3.33 Å)", "Pt2": "4 Ti at 2.72 Å, 4 Sc at 2.89 Å and 5 Pt (1 at 2.90 and 4 at 3.26 Å)", "Pt3": "8 Sc (4 at 2.83 and 4 at 2.85 Å) and 6 Pt (4 at 3.26, 1 at 3.33 and 1 at 3.38 Å)"}, "lowest_mixture_of_other_formulas": [{"formula": "Sc2TiPt3", "space_group": "Immm", "share_of_atoms": 0.6, "formation_energy_eV_per_atom": -1.225, "structure_is_from": "Alexandria"}, {"formula": "ScPt", "space_group": "Cmcm", "share_of_atoms": 0.4, "formation_energy_eV_per_atom": -1.32, "structure_is_from": "OQMD"}], "energy_above_that_mixture_meV_per_atom": 58}, "notes_on_the_results": {"notes": ["The ScPt in the mixture lies 15 meV per atom below a measured form, which is in space group Pm-3m (COD 1523662).", "No lower state came from starting with parallel or opposed spins."]}, "run_times": {"relaxation_and_ground_state": ["The learned potential PET-MAD, first guess at the structure, which DFT may not use (10 atoms): 12 s on 4 vCPUs (AMD EPYC).", "Our DFT code, r²SCAN single point, 6 runs (10 atoms): from 11 s (256 k-points, light settings) to 25 s (256 k-points, spin-polarised, light settings) on 4 vCPUs (AMD EPYC), summing to 1.8 min.", "Our DFT code, r²SCAN single point, 4 runs (20 atoms, 128 k-points, spin-polarised, light settings): 15 to 21 s each on 16 vCPUs (AMD EPYC), summing to 75 s.", "Our DFT code, r²SCAN relaxation, 2 runs (10 atoms): 11 s (484 k-points, 6 steps) and 12 s (256 k-points, 7 steps) on 16 vCPUs (AMD EPYC).", "Our DFT code, r²SCAN single point with band energies (10 atoms, 288 k-points, bands at 141 k-points): 11 s on 16 vCPUs (AMD EPYC).", "Our DFT code, r²SCAN single point with density of states (10 atoms, 98 k-points, 784-point k-mesh for the density of states): 18 s on 4 vCPUs (AMD EPYC).", "Our DFT code, r²SCAN+SOC single point with density of states (10 atoms, 98 k-points, 784-point k-mesh for the density of states): 22 s on 16 vCPUs (AMD EPYC).", "Together these used 44 vCPU-minutes."]}}